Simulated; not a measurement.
{"formula": "InSiTe3", "space_group": "P-31m", "property": "point defect", "of": {"defect": "Br on Te's site"}, "method": {"name": "DD-RSH-CAM supercell at one k-point, with the atoms held where r²SCAN+rVV10 left them after a search in PBEsol, and corrected for its size", "program": "VASP 6.6.1, with our DFT code for the band gap and the permittivities, and pydefect 0.10.1 for the correction", "known_error": "Seventeen donors' levels were 0.19 eV from measured ones on average, but the six deeper than 0.1 eV were 0.4 off and the worst 1.7."}, "notes": ["Charges from +1 to −1 were calculated, in a supercell of 50 atoms whose images lie 10.1 Å apart. There, at one mean-value k-point, away from Γ, VASP relaxed eight defect structures with PBEsol, and then, with r²SCAN+rVV10, the best at each charge that the defect held. A relaxation stops, often at its first step in the second functional, once it is predicted to gain under 4 meV more in the first or 8 meV in the second, and that gain is counted. One that runs out of steps may have up to 50 meV left. The size correction (after Kumagai and Oba) uses a static permittivity of 9 to 21 by axis.", "A DX centre isn't ruled out, since the search has missed that deep state of charge −1 in other such donors. Only the nearest neighbours are listed, so longer bonds may be left out.", "A shallow level's depth isn't the hybrid's own, since the model takes its mass and permittivity from the study in r²SCAN.", "The remaining notes are on the crystal's structure and ground state.", "Without spin–orbit coupling, a narrow gap in r²SCAN+rVV10 of a compound of Sb, Te, Hg or Tl can be too wide as well as too narrow.", "With spin–orbit coupling a gap in r²SCAN+rVV10 is usually too narrow, so it needn't be nearer the real one than the gap without."], "caution": "Some of these results are doubtful; see the notes after them.", "structure": {"cell": {"a": 7.076, "c": 7.212}, "sites": [["In", "2c", "1/3", "2/3", 0], ["Si", "2e", 0, 0, 0.1602], ["Te", "6k", 0.3389, 0, 0.2627]], "relaxed_in": "r²SCAN+rVV10", "starting_structure": "a calculated one from the Materials Project"}, "values": {"host_band_gap_eV": 1.04, "stable_charges": [1, 0], "further_charges_may_be_stable": true, "transition_levels": [{"charges": "+1/0", "above_valence_band_eV": 1.03, "below_conduction_band_eV": 0.02, "kind": "shallow donor"}]}, "ground_state": {"method": "r²SCAN+rVV10", "program": "our DFT code", "energy_above_hull_meV_per_atom": 0, "magnetic_order": "none"}, "notes_on_the_results": {"notes": ["VASP then ran DD-RSH-CAM on two of the defect's structures and on the perfect cell, with the atoms held. Those are the states that were stable in r²SCAN or might become so, and the hybrid hasn't tested any other charge. The valence-band top is the perfect cell's highest level, moved by r²SCAN's step from its k-point to the true top, and the gap of 1.0 eV is DD-RSH-CAM's by our DFT code. These values leave out spin–orbit coupling, which narrows the ground state's gap by 0.10 eV. DD-RSH-CAM's share of exact exchange falls from 100% at short range to 9% at long range, which is the inverse of the crystal's electronic permittivity, and is half way between at 0.4 Å.", "As the Fermi level rises through the gap, the defect's charge goes from +1 to 0. (+1/0) is shallow: no deeper state of its electron was found, and a hydrogen-like model with a calculated band mass of 0.31 free-electron masses binds it by roughly 0.016 eV. No negative state was found to be stable in the gap.", "Counting from the valence-band top, the study from r²SCAN+rVV10's energies, in HSE06's gap of 1.0 eV, has (+1/0) shallow, about 0.016 eV from the conduction-band bottom by a hydrogen-like model.", "At a charge of +1, it has 1 Si at 2.30 Å, where Te had 1 Si at 2.51 Å and 2 In at 3.01 Å, and lies 0.3 Å off the site.", "In DD-RSH-CAM some of the charge is in a band at a charge of 0, so that state is left out.", "These further numbers aren't settled. A state at a charge of 0 isn't counted, since some of the charge is in a band. If it is counted, then by DD-RSH-CAM's own states, at +1 and 0, (+1/0) lies 0.09 eV inside the conduction band. The energy of so spread an electron depends on the cell. At its one k-point, the perfect crystal's lowest empty level lies 0.35 eV above the conduction-band bottom, and the electron gains up to 0.15 eV by exchange with itself."]}, "run_times": {"this_property": ["Our DFT code, r²SCAN DFPT permittivity and Born charges with their ground state (10 atoms, 81 k-points, 192-point k-mesh for the density and further k-points of its own for the field's response): 61 s on 16 vCPUs (AMD EPYC).", "Our DFT code, RPA@r²SCAN dielectric matrix at one q-point with its ground state (10 atoms, 3 k-points, 1,305 empty bands, 150 eV screening cutoff): 30 s on 16 vCPUs (AMD EPYC).", "Our DFT code, DD-RSH-CAM single point (10 atoms, 4×4×4 k-mesh): 46 s on 16 vCPUs (AMD EPYC).", "Our DFT code, DD-RSH-CAM's screened stand-in single point with band energies (10 atoms, 4×4×4 k-mesh, bands at 3 k-points): 1.8 min on 16 vCPUs (AMD EPYC).", "Our DFT code, r²SCAN single point, 2 runs (10 atoms): 5 s (4×4×4 k-mesh) and 7 s (150 k-points) on 4 vCPUs (AMD EPYC).", "Our DFT code, r²SCAN single point with band energies (10 atoms, 81 k-points, bands at 66 k-points): 5 s on 16 vCPUs (AMD EPYC).", "Our DFT code, r²SCAN single point with band energies, 4 runs (10 atoms): from 6 s (4×4×4 k-mesh, bands at 4 k-points) to 8 s (81 k-points, bands at 33 k-points) on 4 vCPUs (AMD EPYC), summing to 29 s.", "Our DFT code, HSE06 single point with band energies (10 atoms, 4×4×4 k-mesh, bands at 3 k-points): 86 s on 16 vCPUs (AMD EPYC).", "Our DFT code, r²SCAN DFPT Γ-point phonons, permittivity and Born charges with their ground state (10 atoms, 81 k-points, 192-point k-mesh for the density and further k-points of its own for the field's response): 76 s on 16 vCPUs (AMD EPYC).", "pydefect, finite-size charge corrections, 8 runs: 2 to 4 s each on 4 vCPUs (AMD EPYC), summing to 24 s.", "Its runs, timed or not, include those on the perfect crystal, and the semilocal search for the defect's structures."]}}